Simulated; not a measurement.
{"title": "The residual resistivity of CuAl2 (θ phase) with Ti on sites of Al, 6.2 for each 100 of all its sites, which is 9% of its Al sites", "composition, at.%": {"Cu": 33.3, "Al": 60.5, "Ti": 6.2}, "the perfect crystal": "CuAl2 (θ phase), I4/mcm (140)", "series": ["The residual resistivity of CuAl2 (θ phase) with Ti on sites of Al", "The residual resistivity of CuAl2 (θ phase) with defects, about 6 for each 100 of all the crystal's sites", "The residual resistivity of aluminides with Ti on sites of Al, about 6 for each 100 of all the crystal's sites"], "method": "The Kubo–Greenwood formula, summed by our own script on the levels and velocities of plane-wave PAW DFT in VASP 6.6.1, in r²SCAN, PBEsol and LDA, all on structures that PBEsol relaxed at 400 eV on 2×2×2 k-points. Each method has one self-consistent run on each cell, on 8 other inequivalent k-points, at 400 eV, with a Gaussian smearing of 0.1 eV and the PBE PAW datasets Al, Ti_pv and Cu. The runs have no spin, and no moments were tried. A periodic cell conducts perfectly by itself, so each one's conductivity, as a mean over directions, was summed with an added scattering rate η of 0.1 to 0.5 eV (a Lorentzian's half width), and fitted to 1/(ρ + aη) + cη. The result is the cells' mean ρ, and the extrapolation is our own. The atoms are at rest, so it leaves out phonons, as well as grain boundaries, surfaces, spin–orbit coupling and localisation beyond the cell.", "structures found by": "Three supercells of different shapes each had 70 Cu and 140 Al sites. In each, 13 random Al atoms were replaced by Ti. Each cell was shaken and relaxed on the learned potential PET-MAD, and PBEsol then relaxed its atoms and its cell. The disorder is frozen in, and wasn't annealed. We didn't calculate whether the crystal would hold so much, or would hold it in this form, so a real film may instead have other defects, clusters or a second phase.", "our tests": "We compared about 680 of our results with about 3 defects for each 100 sites, in PBEsol, with the dilute limit by another method and program, which they needn't match exactly. In hosts with ample carriers, about 530 defects with no spin gave a median of 0.99 times that limit, with four fifths between 0.78 and 1.22 times, and all between 0.3 and 2.5. Another 70 weak scatterers, whose limit is under 5 µΩ·cm, gave 0.8 to 2.3 times, and 34 that were run with spin 0.2 to 1.9. In semimetals and other hosts with few carriers, 46 gave 0.1 to 3.3 times. That leaves out the cases that we call unresolved and ten whose guests lay in another place, and no larger amount was compared. The functionals share these errors, so their spread is no bound on them.", "lab check": "This method narrowly passed its lab check on crystals. r²SCAN (or PBEsol, for three with moments) was off by a factor of 1.32 on average, where our limit for passing is 1.35, against the measured residual resistivities of 21 crystals with 2 to 26% of vacancies or solutes. It gave 0.6 to 1.3 times the measured value, but 3.5 times for one nitride whose perfect crystal is unstable. It put in the right order all ten pairs that differ only in amount, and whose measured values differ by over 20%. None had interstitials or exchanged atoms, and none was of NiAl, TiN, Ru, Mo, Rh or Ir.", "results": {"r²SCAN": {"the residual resistivity, in µΩ·cm": 64.3, "the same from each cell alone, µΩ·cm": [68.2, 68.6, 56.1], "the same from η of 0.2 to 0.6 eV, µΩ·cm": 66.0, "the same for the perfect crystal, which should give zero, µΩ·cm": 0.8, "states at the Fermi level, per eV and atom": 0.38, "the perfect crystal's states there": 0.29}, "PBEsol": {"the residual resistivity, in µΩ·cm": 63.6, "the same from each cell alone, µΩ·cm": [67.4, 66.8, 56.6], "the same from η of 0.2 to 0.6 eV, µΩ·cm": 64.9, "the same for the perfect crystal, which should give zero, µΩ·cm": 0.7, "states at the Fermi level, per eV and atom": 0.41, "the perfect crystal's states there": 0.31}, "LDA": {"the residual resistivity, in µΩ·cm": 63.6, "the same from each cell alone, µΩ·cm": [67.4, 66.5, 56.8], "the same from η of 0.2 to 0.6 eV, µΩ·cm": 64.8, "the same for the perfect crystal, which should give zero, µΩ·cm": 0.7, "states at the Fermi level, per eV and atom": 0.41, "the perfect crystal's states there": 0.31}}, "the methods' range, as % of their mean": 1, "the resistivity over the number of defects for each 100 of all the sites, µΩ·cm": {"r²SCAN": 10, "PBEsol": 10, "LDA": 10}, "each element's rough share of the states at the Fermi level within the atoms' spheres, in r²SCAN, %": {"Cu": 37, "Al": 24, "Ti": 39}, "the relaxed cells, in PBEsol": {"density, g/cm³": 4.66, "the perfect crystal's density, g/cm³": 4.49, "swelling over the perfect crystal with as many sites, % by volume (unsure by 0.5 points or more)": -0.4, "the largest principal strain of any cell against the perfect crystal, at equal volumes, % (unsure by up to 2 points)": 0.8, "rms move of the atoms from their sites, Å": 0.12, "shortest and typical distance from an atom of the first element to the nearest of the second, Å": {"Ti–Ti": [2.57, 3.93], "Ti–Cu": [2.58, 2.63], "Ti–Al": [2.63, 2.69], "Cu–Cu": [2.35, 2.39], "Cu–Al": [2.42, 2.5], "Al–Al": [2.61, 2.7]}}, "the first cell": {"vectors, Å": [[-12.032, -5.956, 4.802], [-6.012, 11.92, -4.783], [-3.008, -8.99, -12.075]], "atoms, Å": [["Al", -17.19, -2.1, -9.62], ["Al", -15.96, -5.03, -9.62], ["Al", -17.09, -3.95, -7.24], ["Al", -14.12, 0.85, -11.99], ["Al", -13.06, -2.18, -12.06], ["Al", -14.13, -1.0, -9.66], ["Al", -5.1, -8.11, -9.67], ["Al", -9.99, -0.95, -12.13], ["Al", -11.09, 1.92, -12.11], ["Al", -13.88, -4.76, -7.18], ["Al", -13.04, -9.95, -4.83], ["Al", -12.98, -8.0, -7.24], ["Al", -14.09, -6.89, -4.84], ["Al", -10.84, -1.95, -9.73], ["Al", -10.03, -7.01, -7.22], ["Al", -10.01, -5.03, -9.72], ["Al", -11.12, -3.93, -7.3], ["Al", -8.12, 0.93, -12.08], ["Al", -6.9, -3.91, -9.65], ["Al", -6.83, -2.04, -12.08], ["Al", -8.05, -0.92, -9.68], ["Al", -8.13, -5.07, -7.29], ["Al", -13.03, 1.96, -9.57], ["Al", -6.99, -8.06, -7.24], ["Al", -8.13, -6.94, -4.84], ["Al", -4.98, -1.99, -9.74], ["Al", -4.04, -6.94, -7.24], ["Al", -3.97, -5.03, -9.65], ["Al", -5.11, -3.92, -7.3], ["Al", -11.14, -8.05, -4.88], ["Al", -16.03, -0.91, -7.21], ["Al", -16.07, 0.88, -9.62], ["Al", -17.19, 1.98, -7.2], ["Al", -14.01, 0.98, -7.22], ["Al", -13.08, -2.12, -7.24], ["Al", -14.08, -0.95, -4.71], ["Al", -11.15, 3.87, -9.59], ["Al", -9.87, -0.87, -7.26], ["Al", -10.05, 0.94, -9.59], ["Al", -2.1, -5.04, -7.21], ["Al", -7.06, 1.96, -9.66], ["Al", -7.04, 3.87, -12.02], ["Al", -8.11, 4.95, -9.6], ["Al", -10.66, -1.76, -4.8], ["Al", -10.0, -6.99, -2.44], ["Al", -10.06, -5.03, -4.84], ["Al", -11.14, -3.96, -2.38], ["Al", -7.97, 0.97, -7.12], ["Al", -7.07, -3.86, -4.87], ["Al", -6.99, -1.99, -7.23], ["Al", -17.16, -2.09, -4.8], ["Al", -3.9, -0.91, -7.28], ["Al", -15.96, -5.01, -4.88], ["Al", -5.05, 2.05, -7.22], ["Al", -5.11, -2.01, -4.82], ["Al", -10.22, 4.84, -7.2], ["Al", -3.98, -5.07, -4.89], ["Al", -4.9, -4.11, -2.45], ["Al", -13.97, -4.92, -2.48], ["Al", -19.06, 1.97, -4.8], ["Al", -13.06, -8.02, -2.42], ["Al", -2.06, -0.9, -4.83], ["Al", -17.15, 3.87, -4.77], ["Al", -16.06, -0.94, -2.44], ["Al", -16.02, 0.89, -4.75], ["Al", -17.07, 1.96, -2.38], ["Al", -8.09, -5.08, -2.42], ["Al", -13.04, 1.97, -4.86], ["Al", -14.12, 4.95, -4.86], ["Al", -12.99, -2.03, -2.38], ["Al", -13.92, -0.92, -0.06], ["Al", -9.7, -0.96, -2.39], ["Al", -9.96, 1.01, -4.86], ["Al", -11.13, 2.06, -2.45], ["Al", -8.17, 6.78, -7.23], ["Al", -6.99, 3.86, -7.2], ["Al", -8.09, 4.91, -4.76], ["Al", -10.98, -1.99, -0.04], ["Al", -16.08, 4.98, -2.4], ["Al", -10.04, -5.02, 0.01], ["Al", -11.13, -3.96, 2.37], ["Al", -7.83, 0.91, -2.47], ["Al", -7.04, -3.9, 0.01], ["Al", -7.89, -1.0, -0.05], ["Al", -4.95, 4.02, -4.8], ["Al", -3.92, -1.02, -2.37], ["Al", -3.89, 1.07, -4.82], ["Al", -5.04, 2.06, -2.37], ["Al", -2.05, 0.99, -2.41], ["Al", -7.0, 7.96, -4.76], ["Al", -6.99, 9.84, -7.2], ["Al", -2.08, -1.04, 0.03], ["Al", -14.18, 6.89, -2.39], ["Al", -12.95, 2.03, -0.08], ["Al", -13.07, 3.87, -2.44], ["Al", -17.16, -3.96, -12.05], ["Al", -5.06, -2.09, -0.03], ["Al", -10.12, 4.95, -2.39], ["Al", -10.06, 6.73, -4.75], ["Al", -11.17, 7.94, -2.35], ["Al", -14.06, -5.01, -11.95], ["Al", -12.91, -9.91, -9.64], ["Al", -9.8, 0.94, 0.02], ["Al", -14.05, -6.85, -9.62], ["Al", -8.09, 6.84, -2.36], ["Al", -6.98, 3.86, -2.35], ["Al", -11.07, -4.01, -12.06], ["Al", -17.13, 3.91, 0.05], ["Al", -3.87, 5.13, -2.37], ["Al", -15.91, 0.89, -0.06], ["Al", -7.91, -1.06, -14.51], ["Al", -10.99, -8.02, -9.68], ["Al", -16.09, -1.01, -12.04], ["Al", -10.03, -11.03, -9.62], ["Al", -11.12, -9.94, -7.27], ["Al", -8.01, -5.03, -12.04], ["Al", -6.94, -10.07, -9.65], ["Al", -3.95, 0.98, 0.02], ["Al", -8.12, -6.94, -9.68], ["Al", -16.94, -7.95, -9.61], ["Al", -3.99, -6.98, -12.06], ["Al", -12.94, -1.98, 2.34], ["Al", -4.95, -3.92, -12.09], ["Al", -14.11, -11.03, -7.25], ["Al", -19.12, -4.02, -9.66], ["Al", -19.09, -2.09, -12.04], ["Al", -20.13, -0.99, -9.62], ["Ti", -15.78, -6.74, -7.24], ["Ti", -12.83, -3.71, -9.69], ["Ti", -9.94, 0.73, -14.46], ["Ti", -12.64, -3.55, -4.81], ["Ti", -11.22, 2.05, -7.19], ["Ti", -7.94, -0.94, -4.77], ["Ti", -13.05, 3.87, -7.23], ["Ti", -14.09, 0.89, -2.39], ["Ti", -12.96, -3.86, 0.04], ["Ti", -11.09, 3.87, -4.8], ["Ti", -6.81, 2.16, -4.83], ["Ti", -6.8, -2.2, -2.43], ["Ti", -6.9, 2.05, 0.02], ["Cu", -18.01, -5.95, -8.48], ["Cu", -6.05, 0.02, -10.89], ["Cu", -15.15, -3.0, -10.83], ["Cu", -15.13, -2.94, -8.43], ["Cu", -12.13, -0.17, -13.23], ["Cu", -12.06, -0.07, -10.84], ["Cu", -14.99, -8.97, -6.05], ["Cu", -15.06, -8.97, -3.63], ["Cu", -12.0, -5.99, -8.44], ["Cu", -12.03, -5.97, -6.01], ["Cu", -8.89, -2.96, -10.92], ["Cu", -8.99, -3.03, -8.5], ["Cu", -9.06, -9.02, -6.04], ["Cu", -15.17, 2.9, -8.45], ["Cu", -6.07, -6.02, -8.48], ["Cu", -6.09, -5.94, -6.07], ["Cu", -18.1, -0.05, -8.4], ["Cu", -18.09, -0.07, -5.99], ["Cu", -15.09, -2.9, -5.99], ["Cu", -15.07, -3.01, -3.63], ["Cu", -12.06, -0.17, -8.43], ["Cu", -12.07, -0.18, -6.03], ["Cu", -9.11, 2.96, -10.84], ["Cu", -9.02, 2.93, -8.44], ["Cu", -12.04, -6.02, -3.64], ["Cu", -12.01, -6.04, -1.23], ["Cu", -9.08, -3.03, -6.12], ["Cu", -9.06, -3.12, -3.6], ["Cu", -5.99, -0.01, -8.48], ["Cu", -5.87, 0.03, -6.07], ["Cu", -6.07, -5.91, -3.7], ["Cu", -12.11, 6.01, -6.0], ["Cu", -3.1, -2.98, -6.02], ["Cu", -2.99, -2.99, -3.64], ["Cu", -6.1, 5.91, -8.39], ["Cu", -6.11, 5.96, -5.98], ["Cu", -15.19, 2.9, -6.02], ["Cu", -15.12, 2.96, -3.62], ["Cu", -15.04, -2.91, -1.23], ["Cu", -2.99, 3.1, -3.57], ["Cu", -11.98, -0.07, -3.62], ["Cu", -11.81, 0.01, -1.25], ["Cu", -9.0, 2.97, -6.03], ["Cu", -9.0, 2.91, -3.55], ["Cu", -12.06, -6.0, 1.2], ["Cu", -12.1, -5.99, 3.61], ["Cu", -9.02, -3.05, -1.19], ["Cu", -9.04, -2.95, 1.23], ["Cu", -5.79, 0.03, -3.61], ["Cu", -5.88, -0.03, -1.17], ["Cu", -9.01, 8.81, -5.99], ["Cu", -9.12, 8.78, -3.6], ["Cu", -15.1, 3.01, -1.19], ["Cu", -17.98, -6.01, -10.89], ["Cu", -12.17, 5.97, -3.57], ["Cu", -12.14, 5.92, -1.17], ["Cu", -11.89, 0.09, 1.18], ["Cu", -14.95, -8.99, -8.49], ["Cu", -9.07, 2.96, -1.19], ["Cu", -12.04, -5.99, -10.83], ["Cu", -6.02, 5.92, -3.58], ["Cu", -8.98, -3.02, -13.28], ["Cu", -12.1, -12.01, -8.45], ["Cu", -12.08, -11.97, -6.04], ["Cu", -8.92, -9.06, -10.81], ["Cu", -9.0, -9.04, -8.42], ["Cu", -2.98, 3.05, -1.19], ["Cu", -5.97, -5.99, -10.85], ["Cu", -9.06, 2.93, -15.65], ["Cu", -9.06, 2.97, -13.24]]}, "run_times": ["relaxations with the learned potential PET-MAD, and not DFT, 4 runs (210 atoms): 41 to 48 s each on 4 vCPUs (AMD EPYC, Intel Xeon).", "PBEsol relaxation, in VASP, 6 runs (210 atoms): 405 to 6,238 s each on 32 vCPUs (AMD EPYC, Intel Xeon).", "r²SCAN single point with optical matrix elements, in VASP, 6 runs (210 atoms): 1,344 to 4,448 s each on 32 vCPUs (AMD EPYC, Intel Xeon).", "PBEsol single point with optical matrix elements, in VASP, 6 runs (210 atoms): 1,406 to 3,170 s each on 32 vCPUs (AMD EPYC, Intel Xeon).", "LDA single point with optical matrix elements, in VASP, 6 runs (210 atoms): 1,351 to 2,922 s each on 32 vCPUs (AMD EPYC)."]}